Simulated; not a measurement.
{"material": "amorphous SiO₂/largely crystalline HfO₂ with an oxide layer of 50% Tb and 50% W", "family": "dipole layers between amorphous silica and largely crystalline hafnia", "design": {"dopant": "W", "codopant": "Tb", "share": 50}, "added_cations_1e14_per_cm2": {"Tb": 3.63, "W": 3.63}, "method": "Learned potentials made this structure. NEP89 quenched the two films, and PET-MAD relaxed them, and then, with every mass set to 25 u, melted the middle of the stack at 5000 K, held it at 3200 K for 4.5 ps, cooled it to 1400 K in 9 ps and then to 100 K, and relaxed it. r²SCAN in our DFT code at 500 eV (PAW, Γ point, dipole correction) then relaxed it for up to 12 steps, towards 0.12 eV/Å. Atoms tagged 0 stayed where the potentials put them, and those tagged 2 moved as one body. The undoped stacks' and crystalline oxides' values were calculated beforehand in our DFT code, with the same PAW files. A threshold shift is the vacuum step of a blank, which is the same stack with a layer of HfO₂, less this stack's. The learned potential is poor for open 4f shells, so it melted Y in place of Tb, and only the DFT relaxation tells the two apart. There Tb is trivalent, with its 4f electrons held in the core, so their levels are left out of the gap.", "check_against_measurements": "This method missed its check: for six elements, differences between mean shifts were 0.32 V off, where 0.25 was allowed and predicting no change gives 0.44. That supports a large change's direction, and not its size. The other quantities are unchecked. No measured shift was compared for Tb. No measured shift was compared for W.", "limits": "There is no silicon channel, gate metal or fixed charge, and the layer was put at the interface by hand. The potentials have no explicit long-range electrostatics. PET-MAD's energies favour large dipoles more than r²SCAN's do, so it probably exaggerates differences between layers. The slab's free faces can set its gap. The melt's height is fixed by an assumed volume for each oxide, which the added thickness mostly repeats.", "note": "This is one small glass. Its step scatters from glass to glass by 0.6 to 1.2 V, depending on the layer, so only the mean of many is a prediction. A state's shares are as our DFT code divides it among the atoms, and another division would give other shares.", "caution": "Some of these results are doubtful; see the notes after them.", "zero_of_the_shifts": "The blank only adds HfO₂ to HfO₂, which should shift nothing, yet its vacuum step lies 0.26 ± 0.05 V from that of the stack with no layer, for an unknown cause. So the zero of these shifts is unsure by about that much, and those from the blank were mostly more negative than the measured ones. This layer's mean shift is negative from the blank and positive from the stack with no layer, so the calculation doesn't show which way it moves a threshold.", "threshold_shift_of_all_cells_V": {"mean": -0.208, "standard_error": 0.063, "cells": 125, "mean_from_the_stack_with_no_layer": 0.048}, "r2SCAN": {"vacuum_step_hafnia_less_silica_eV": -1.241, "slab_gap_eV": 2.698, "highest_filled_state_shares": {"Si": 0.04, "O": 0.95, "Hf": 0.0, "W": 0.0, "Tb": 0.01}, "lowest_empty_state_shares": {"Si": 0.01, "O": 0.43, "Hf": 0.03, "W": 0.53, "Tb": 0.0}, "threshold_shift_V": -0.007, "largest_force_left_eV_per_angstrom": 0.09, "dopants": {"Tb": {"effective_coordination_number": 4.86, "oxygen_bond_angstrom": 2.226, "share_of_its_oxygens_on_Si": 0.33, "share_of_its_oxygens_on_Hf": 0.43}, "W": {"effective_coordination_number": 4.19, "oxygen_bond_angstrom": 1.809, "share_of_its_oxygens_on_Si": 0.28, "share_of_its_oxygens_on_Hf": 0.39}}, "Si_O_Si_bridges": 43, "oxygens_on_one_Si": 10, "O_O_bonds": 0}, "structure_from_the_learned_potentials": {"cell_angstrom": [10.5, 10.5, 30.0], "elements": "Si O O O O O O Si O Si O O Si O Si Si O O O O O O O Si O Si Si Si O Si O O Si O Si O O O Si Si O O O O O O Si Si O O O O O O Si Si O O O O O Si Si O O O O Si O Si O Si Hf O O Hf O O Hf Hf Hf O O Hf O O Hf O O O O O O Hf Hf O O Hf O O O O O O O O Hf O O Hf O O Hf Hf O O Hf O O O O O O Hf O Hf O O O Hf O O O Hf Hf Hf Hf O O O O O Hf Hf W W O O O O O O O Tb W O O O W Tb O O O O Tb Tb O O O O", "tags": "11101010101011101001100101010110001111101001011000011100110100110100000121111222111222112121221211121112111222122122121122212111121221212121222211111111111111111111111111", "positions_angstrom": [[4.498, 5.78, 11.401], [3.608, 0.621, 13.898], [9.397, 6.529, 17.5], [4.388, 4.452, 6.147], [2.94, 9.436, 11.694], [7.135, 4.186, 6.08], [2.391, 3.042, 11.753], [8.097, 5.47, 6.456], [4.171, 4.486, 10.472], [2.338, 1.19, 5.892], [6.286, 1.365, 9.888], [5.652, 2.505, 7.525], [5.956, 7.637, 9.635], [7.134, 6.554, 9.884], [7.34, 4.79, 12.072], [0.326, 8.301, 8.517], [1.121, 7.516, 11.984], [5.387, 7.601, 8.125], [7.51, 8.94, 7.058], [8.809, 0.092, 10.098], [0.912, 5.192, 13.354], [2.685, 3.723, 7.86], [7.8, 0.941, 7.649], [1.072, 3.564, 10.884], [9.202, 10.196, 5.503], [6.09, 1.179, 11.504], [0.176, 9.542, 5.834], [8.519, 7.446, 12.949], [9.549, 5.746, 5.755], [3.831, 2.967, 10.936], [8.557, 8.593, 11.828], [5.148, 8.707, 5.863], [6.307, 1.23, 8.296], [0.181, 9.492, 7.449], [1.462, 8.944, 11.24], [3.229, 5.993, 12.372], [9.406, 8.142, 9.329], [4.74, 7.173, 10.608], [7.353, 5.13, 9.192], [5.132, 10.328, 6.12], [5.833, 5.399, 12.249], [1.743, 5.409, 5.92], [5.978, 4.854, 8.361], [1.21, 5.165, 10.773], [0.517, 6.892, 7.727], [3.475, 2.026, 9.651], [1.608, 6.008, 12.145], [0.481, 6.482, 6.153], [0.49, 7.967, 5.367], [2.345, 2.781, 5.434], [3.814, 0.568, 5.574], [6.793, 8.975, 9.932], [1.475, 8.625, 9.62], [5.836, 2.809, 15.302], [2.765, 4.144, 6.289], [6.256, 7.944, 6.794], [7.582, 4.19, 10.538], [5.279, 10.33, 11.924], [8.501, 5.274, 8.031], [5.007, 2.396, 11.85], [6.557, 0.323, 5.457], [7.849, 10.387, 6.388], [3.944, 10.038, 12.777], [0.492, 10.068, 11.724], [1.267, 0.123, 5.262], [0.958, 2.719, 9.515], [5.297, 0.058, 7.745], [2.272, 2.344, 8.605], [1.971, 1.234, 7.475], [5.749, 4.013, 6.971], [7.004, 6.656, 6.176], [8.418, 9.077, 10.229], [10.051, 2.305, 24.303], [4.866, 7.625, 20.942], [7.163, 4.097, 21.048], [3.484, 7.651, 19.521], [9.992, 4.545, 19.808], [3.653, 4.054, 24.729], [2.21, 7.552, 23.208], [4.801, 5.802, 24.295], [3.571, 3.826, 19.249], [1.581, 0.443, 20.781], [2.031, 7.52, 21.117], [10.049, 5.804, 24.311], [6.051, 5.803, 22.71], [6.093, 0.552, 24.677], [6.979, 2.287, 20.002], [2.065, 4.139, 20.984], [8.901, 7.555, 24.738], [2.187, 2.37, 19.037], [8.904, 0.561, 24.737], [4.65, 5.585, 19.509], [8.902, 4.053, 24.733], [4.8, 9.3, 24.301], [0.57, 9.114, 20.593], [0.8, 9.298, 22.726], [5.037, 2.653, 19.668], [0.965, 5.843, 20.501], [2.028, 3.179, 14.836], [0.844, 4.056, 24.676], [7.407, 7.678, 21.087], [7.393, 1.26, 12.382], [10.139, 4.132, 17.167], [3.328, 9.301, 22.913], [9.42, 9.713, 19.652], [6.615, 8.632, 18.811], [3.333, 6.016, 16.894], [8.58, 2.305, 22.914], [0.844, 0.554, 24.676], [7.466, 7.554, 23.204], [5.935, 9.128, 15.882], [3.653, 7.552, 24.728], [10.052, 9.304, 24.313], [6.075, 9.249, 20.683], [8.579, 9.306, 22.926], [3.325, 5.803, 22.912], [9.086, 0.568, 17.945], [0.807, 2.303, 22.72], [1.828, 6.388, 15.87], [6.834, 0.828, 18.272], [0.799, 5.807, 22.724], [3.332, 2.301, 22.919], [6.094, 4.059, 24.676], [6.292, 5.933, 20.588], [3.653, 0.55, 24.732], [8.588, 7.971, 18.773], [4.392, 9.833, 19.493], [7.628, 3.552, 18.39], [4.072, 7.766, 17.63], [7.467, 0.555, 23.209], [10.112, 7.307, 20.142], [8.578, 5.806, 22.923], [6.093, 7.549, 24.672], [5.511, 9.987, 17.74], [7.464, 4.056, 23.204], [2.373, 0.412, 18.648], [4.8, 2.302, 24.308], [1.87, 8.957, 19.055], [6.054, 2.309, 22.725], [2.232, 5.988, 18.869], [0.843, 7.555, 24.685], [6.054, 9.298, 22.719], [2.215, 4.052, 23.203], [2.216, 0.551, 23.205], [8.932, 4.767, 18.278], [7.555, 3.277, 15.17], [8.431, 5.962, 12.302], [0.066, 1.521, 13.887], [10.381, 3.115, 11.89], [0.584, 0.636, 17.85], [7.541, 3.751, 13.318], [4.278, 8.604, 13.675], [4.883, 6.384, 15.403], [3.777, 2.07, 15.507], [0.568, 3.194, 13.813], [8.695, 9.276, 17.26], [7.018, 0.525, 21.075], [7.622, 6.076, 19.067], [5.533, 7.873, 14.702], [0.478, 2.406, 20.446], [3.813, 0.582, 17.164], [6.965, 7.615, 13.676], [8.362, 1.935, 16.027], [9.703, 3.883, 14.714], [10.295, 6.009, 15.499], [9.454, 0.96, 11.881], [9.05, 1.828, 19.619], [9.486, 7.491, 14.186], [3.652, 4.042, 17.232], [7.697, 4.763, 16.099]]}, "structure_after_r2SCAN": {"cell_angstrom": [10.5, 10.5, 30.0], "elements": "Si O O O O O O Si O Si O O Si O Si Si O O O O O O O Si O Si Si Si O Si O O Si O Si O O O Si Si O O O O O O Si Si O O O O O O Si Si O O O O O Si Si O O O O Si O Si O Si Hf O O Hf O O Hf Hf Hf O O Hf O O Hf O O O O O O Hf Hf O O Hf O O O O O O O O Hf O O Hf O O Hf Hf O O Hf O O O O O O Hf O Hf O O O Hf O O O Hf Hf Hf Hf O O O O O Hf Hf W W O O O O O O O Tb W O O O W Tb O O O O Tb Tb O O O O", "tags": "11101010101011101001100101010110001111101001011000011100110100110100000121111222111222112121221211121112111222122122121122212111121221212121222211111111111111111111111111", "positions_angstrom": [[4.532, 5.801, 11.399], [3.591, 0.752, 13.812], [9.337, 6.82, 17.362], [4.388, 4.452, 6.147], [2.946, 9.603, 11.586], [7.135, 4.186, 6.08], [2.392, 3.125, 11.728], [8.097, 5.47, 6.456], [4.204, 4.515, 10.455], [2.338, 1.19, 5.892], [6.275, 1.387, 9.882], [5.652, 2.505, 7.525], [5.958, 7.664, 9.63], [7.126, 6.569, 9.868], [7.387, 4.86, 12.037], [0.326, 8.301, 8.517], [1.218, 7.619, 11.98], [5.387, 7.601, 8.125], [7.51, 8.94, 7.058], [8.805, 0.133, 9.99], [0.909, 5.304, 13.286], [2.685, 3.723, 7.86], [7.8, 0.941, 7.649], [1.099, 3.68, 10.831], [9.202, 10.196, 5.503], [6.102, 1.212, 11.499], [0.176, 9.542, 5.834], [8.504, 7.554, 12.911], [9.549, 5.746, 5.755], [3.842, 3.005, 10.925], [8.56, 8.671, 11.773], [5.148, 8.707, 5.863], [6.307, 1.23, 8.296], [0.181, 9.492, 7.449], [1.482, 9.03, 11.188], [3.273, 6.007, 12.381], [9.407, 8.152, 9.317], [4.755, 7.205, 10.618], [7.353, 5.145, 9.182], [5.132, 10.328, 6.12], [5.866, 5.415, 12.241], [1.743, 5.409, 5.92], [5.978, 4.854, 8.361], [1.286, 5.274, 10.711], [0.517, 6.892, 7.727], [3.469, 2.041, 9.66], [1.664, 6.101, 12.105], [0.481, 6.482, 6.153], [0.49, 7.967, 5.367], [2.345, 2.781, 5.434], [3.814, 0.568, 5.574], [6.796, 9.003, 9.899], [1.492, 8.637, 9.588], [5.915, 2.933, 15.227], [2.765, 4.144, 6.289], [6.256, 7.944, 6.794], [7.624, 4.223, 10.524], [5.317, 10.362, 11.946], [8.501, 5.274, 8.031], [5.01, 2.424, 11.845], [6.557, 0.323, 5.457], [7.849, 10.387, 6.388], [3.924, 10.138, 12.725], [0.467, 10.129, 11.632], [1.267, 0.123, 5.262], [0.96, 2.761, 9.506], [5.297, 0.058, 7.745], [2.272, 2.344, 8.605], [1.971, 1.234, 7.475], [5.749, 4.013, 6.971], [7.004, 6.656, 6.176], [8.424, 9.121, 10.185], [9.99, 2.69, 24.172], [4.831, 7.993, 20.81], [7.099, 4.467, 20.917], [3.439, 8.062, 19.4], [9.922, 4.924, 19.758], [3.592, 4.439, 24.598], [2.149, 7.937, 23.076], [4.74, 6.187, 24.164], [3.544, 4.158, 19.156], [1.542, 0.806, 20.652], [1.985, 7.904, 20.991], [9.988, 6.189, 24.18], [5.99, 6.188, 22.58], [6.032, 0.937, 24.546], [6.934, 2.642, 19.866], [2.028, 4.518, 20.854], [8.84, 7.94, 24.607], [2.149, 2.73, 18.921], [8.843, 0.946, 24.606], [4.612, 5.936, 19.373], [8.841, 4.438, 24.602], [4.738, 9.685, 24.17], [0.514, 9.492, 20.46], [0.739, 9.682, 22.595], [4.981, 2.966, 19.564], [0.936, 6.223, 20.374], [2.013, 3.33, 14.768], [0.783, 4.441, 24.545], [7.361, 8.051, 20.969], [7.428, 1.301, 12.336], [10.103, 4.441, 17.144], [3.267, 9.686, 22.782], [9.367, 10.073, 19.526], [6.596, 8.982, 18.694], [3.348, 6.335, 16.849], [8.519, 2.69, 22.783], [0.783, 0.939, 24.545], [7.405, 7.939, 23.073], [5.938, 9.408, 15.74], [3.591, 7.937, 24.597], [9.99, 9.689, 24.182], [6.045, 9.627, 20.552], [8.518, 9.691, 22.796], [3.264, 6.188, 22.781], [9.047, 0.933, 17.782], [0.746, 2.688, 22.589], [1.894, 6.639, 15.738], [6.754, 1.158, 18.156], [0.738, 6.192, 22.593], [3.27, 2.686, 22.788], [6.032, 4.444, 24.545], [6.241, 6.308, 20.459], [3.592, 0.935, 24.601], [8.566, 8.336, 18.617], [4.362, 10.17, 19.367], [7.516, 3.948, 18.252], [4.071, 8.141, 17.518], [7.406, 0.94, 23.078], [10.101, 7.676, 19.966], [8.517, 6.19, 22.792], [6.031, 7.934, 24.541], [5.471, 10.285, 17.601], [7.403, 4.441, 23.073], [2.326, 0.785, 18.51], [4.738, 2.688, 24.177], [1.818, 9.339, 18.926], [5.992, 2.694, 22.594], [2.192, 6.38, 18.744], [0.782, 7.94, 24.554], [5.992, 9.684, 22.588], [2.154, 4.437, 23.072], [2.155, 0.936, 23.074], [8.876, 5.111, 18.221], [7.62, 3.443, 15.095], [8.439, 6.056, 12.287], [0.085, 1.641, 13.763], [10.381, 3.289, 11.822], [0.548, 1.003, 17.719], [7.632, 3.778, 13.228], [4.198, 8.704, 13.626], [4.96, 6.625, 15.417], [3.822, 2.287, 15.354], [0.562, 3.324, 13.743], [8.672, 9.622, 17.113], [6.997, 0.896, 20.951], [7.591, 6.453, 18.957], [5.536, 8.089, 14.631], [0.429, 2.771, 20.311], [3.775, 0.878, 17.039], [6.938, 7.755, 13.588], [8.444, 2.147, 16.037], [9.733, 4.001, 14.693], [10.351, 6.176, 15.43], [9.484, 1.117, 11.719], [8.991, 2.217, 19.443], [9.471, 7.64, 14.139], [3.648, 4.365, 17.151], [7.682, 4.996, 15.887]]}, "notes_on_the_results": {"known_limit": "Where our DFT code holds a lanthanide's 4f shell in the core, it uses pslibrary's PAW files with an added f projector. That projector was set by agreement with VASP, so a repeat in VASP isn't wholly independent. "}, "run_times": ["melt and quench of 2 cells with the learned potential PET-MAD, 64 runs (170 atoms): 2,822 to 5,839 s each on 4 vCPUs (AMD EPYC, Intel Xeon).", "r²SCAN relaxation in our DFT code, 128 runs (170 atoms): 163 to 1,241 s each on 16 vCPUs (AMD EPYC, Intel Xeon).", "HSE06 single point in our DFT code, 3 runs (170 atoms): 606 to 1,069 s each on 16 vCPUs (AMD EPYC, Intel Xeon)."]}